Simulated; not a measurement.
{"formula": "ZrTi2Pd3", "space_group": "P4/mmm", "property": "relaxed structure and formation energy", "method": {"name": "r²SCAN", "program": "dft", "known_error": "On alloys and other crystals with few anions or none in our tests, it missed measured formation enthalpies by 0.05 eV per atom and volumes by 1.5% on average. Its competing phases and elements may have used any of our builds. Put on one zero, their energies agreed within 0.13 meV per atom in nine of ten, but about one magnetic run in fifty ended in another state."}, "notes": ["A learned potential took the relaxation's first steps, and DFT finished it. No distortion of lower symmetry was looked for, except any that an order of spins or orbitals brings, so the crystal may be unstable against one.", "The hull is built from a list of measured and predicted phases of these elements, in the same method. Most of those were relaxed by a learned potential and then loosely by DFT, which in a few left the potential's cell as it was.", "In our tests the cohesive energies of 22 transition metals missed by 0.4 eV per atom on average, and a compound carries its elements' errors in proportion.", "The states at the Fermi level are averaged over about 0.1 eV.", "A label such as Pd1 counts that element's sites, in the structure's order.", "The formation energy is relative to ω-Zr (lower in r²SCAN than its usual form), ω-Ti (lower in r²SCAN than its usual form) and fcc Pd (ferromagnetic in r²SCAN, unlike the real metal; the moments lower that metal by about 10 meV per Pd atom).", "Our list of phases has no other structure of this formula, so none was compared.", "r²SCAN can give a metal moments that are too large, or that the real one lacks, and can choose the wrong order."], "values": {"formation_energy_eV_per_atom": -0.542, "energy_above_hull_meV_per_atom": 84, "cohesive_energy_eV_per_atom": 5.1, "band_gap_eV": 0.0, "states_at_fermi_level_per_eV_per_atom": 0.83, "unenhanced_sommerfeld_coefficient_mJ_per_K2_per_mol_of_atoms": 1.95, "density_g_per_cm3": 8.59, "volume_Å3_per_atom": 16.31, "magnetic_order": "antiferromagnetic", "kind_of_order_is_decided_in_this_method": true, "net_moment_μB_per_formula_unit": 0.0, "dimensions_of_bonding": 3, "is_polar": false, "nearest_neighbours_Å": {"Ti–Pd": 2.74, "Zr–Zr": 2.9}, "neighbours": {"Zr": "4 Zr at 2.90 Å and 8 Pd at 2.95 Å [cuboctahedron]", "Ti": "8 Pd (4 at 2.74 and 4 at 2.78 Å) and 4 Ti at 2.90 Å [cuboctahedron]", "Pd1": "8 Ti at 2.78 Å and 4 Pd at 2.90 Å [cuboctahedron]", "Pd2": "4 Ti at 2.74 Å, 4 Pd at 2.90 Å and 4 Zr at 2.95 Å [cuboctahedron]"}, "shortest_distances_of_other_pairs_Å": {"Zr–Ti": 3.93}, "lowest_mixture_of_other_formulas": [{"formula": "Ti2Pd", "space_group": "I4/mmm", "share_of_atoms": 0.5, "formation_energy_eV_per_atom": -0.453, "structure_is_from": "the Materials Project"}, {"formula": "Zr7Pd10", "space_group": "Cmce", "share_of_atoms": 0.258, "formation_energy_eV_per_atom": -0.75, "structure_is_by_analogy": true}, {"formula": "ZrPd3", "space_group": "P6_3/mmc", "share_of_atoms": 0.242, "formation_energy_eV_per_atom": -0.847, "structure_is_from": "the Materials Project"}], "energy_above_that_mixture_meV_per_atom": 84}, "structure": {"cell": {"a": 2.904, "c": 11.606}, "sites": [["Zr", "1a", 0, 0, 0], ["Ti", "2g", 0, 0, 0.3385], ["Pd", "1d", 0.5, 0.5, 0.5], ["Pd", "2h", 0.5, 0.5, 0.182]], "relaxed_in": "r²SCAN", "before_relaxation": {"source": "a calculated one from the Alexandria database", "space_group": "P4/mmm", "cell": {"a": 2.935, "c": 11.563}, "sites": [["Zr", "1a", 0, 0, 0], ["Ti", "2g", 0, 0, 0.3389], ["Pd", "1d", 0.5, 0.5, 0.5], ["Pd", "2h", 0.5, 0.5, 0.1833]]}}, "run_times": {"relaxation_and_ground_state": ["The learned potential PET-MAD, first guess at the structure, which DFT may not use (6 atoms): 14 s on 4 vCPUs (Intel Xeon).", "r²SCAN single point, 9 runs: from 7 s (6 atoms, 484 k-points, light settings) to 49 s (6 atoms, 864 k-points, spin-polarised) on 4 vCPUs, summing to 2.9 min.", "r²SCAN single point, 6 runs (spin-polarised, light settings): from 11 s (12 atoms, 256 k-points) to 29 s (24 atoms, 128 k-points) on 16 vCPUs (AMD EPYC), summing to 1.8 min.", "r²SCAN relaxation, 3 runs (6 atoms, spin-polarised): from 10 s to 14 s (both of those: 864 k-points, 4 steps) on 16 vCPUs (AMD EPYC), summing to 37 s.", "r²SCAN single point, 4 runs (12 atoms, 256 k-points, spin-polarised, light settings): 27 to 72 s each on 4 vCPUs, summing to 3.2 min.", "r²SCAN single point with band energies (6 atoms, 864 k-points, bands at 207 k-points, spin-polarised): 57 s on 16 vCPUs (Intel Xeon).", "Together these used 79 vCPU-minutes."]}}